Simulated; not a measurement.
{"formula": "Ba3Ho2Cu2PtO10", "space_group": "C2/m", "property": "magnetic ordering temperature, exchange couplings and magnons", "method": {"name": "r²SCAN+U (U = 3 eV on Cu) fit to collinear orders' energies, with a classical Monte Carlo", "program": "Our DFT code and UppASD 6.0.2", "known_error": "Our tests had too few crystals with such spins to give its error."}, "notes": ["The couplings are from the energies of collinear orders, with the relaxed crystal held. 16 runs were made, in cells of up to 36 atoms. The k-meshes have 18 to 36 points.", "The magnons are from linear spin-wave theory without anisotropy.", "Without a U, this fit gave KCuF₃ five times its measured temperature, so with spins on Cu its temperatures may be far too high.", "The Curie–Weiss temperature is much rougher than an ordering temperature, and can have the wrong sign where couplings compete.", "A coupling's neighbours are the number of such pairs that an atom of its first site has, on average.", "With the same couplings, quantum spins S would have mean-field and Curie–Weiss temperatures (S + 1)/S times as large as these classical ones.", "With a U the couplings and magnons may still be too strong. Classical spins order too low, which can hide that in the temperature.", "The values leave out spin–orbit coupling.", "The remaining notes are on the crystal's structure and ground state.", "Ho is calculated as trivalent, with its 4f electrons held in the core, so their moment and levels are left out. Its PAW file is pslibrary's, regenerated with an added f projector that was set by agreement with VASP.", "The ground state's band edges weren't searched for again with spin–orbit coupling, so its gap with that may be too wide. VASP's runs for spin–orbit coupling didn't start from the ground state's filling of the orbitals, and with a U they may have ended in others.", "In our tests on ten oxides and oxychlorides of divalent Cu, the gap in r²SCAN with a U missed measured ones by 0.4 eV on average, and was from 1.0 too narrow to 0.4 too wide.", "With spin–orbit coupling a gap in r²SCAN+U is usually too narrow, so it needn't be nearer the real one than the gap without.", "The ground state's values with spin–orbit coupling are our DFT code's without it, plus the changes that VASP finds in r²SCAN+U, since our DFT code can't add it with our PAW files that hold 4f electrons in the core.", "r²SCAN+U can choose the wrong magnetic order, or give one to a crystal that really has none.", "Where Cu is beyond divalent, the gap and the moments can be false: r²SCAN with a U gave both to LaCuO₃, whose films are paramagnetic metals (Wang et al., arXiv:2504.07369, 2025)."], "values": {"neel_temperature_without_4f_moments_K": 7.7, "mean_field_temperature_without_4f_moments_K": 12, "curie_weiss_temperature_without_4f_moments_K": -11, "model_keeps_the_order": true, "magnon_bandwidth_meV": 6.6, "fastest_magnon_speed_km_per_s": 4.1, "slowest_magnon_speed_km_per_s": 1.7, "mean_spins_with_what_they_induce_μB": {"Cu": 1.0}, "chief_couplings": [{"pair": "Cu–Cu", "distance_Å": 3.23, "neighbours": 1, "spins": "opposed", "J_meV": -0.93}, {"pair": "Cu–Cu", "distance_Å": 5.44, "neighbours": 1, "spins": "opposed", "J_meV": -0.83}, {"pair": "Cu–Cu", "distance_Å": 5.81, "neighbours": 2, "spins": "parallel", "J_meV": -0.03}, {"pair": "Cu–Cu", "distance_Å": 6.29, "neighbours": 2, "spins": "opposed", "J_meV": -0.6}, {"pair": "Cu–Cu", "distance_Å": 6.65, "neighbours": 2, "spins": "opposed", "J_meV": -0.01}, {"pair": "Cu–Cu", "distance_Å": 6.88, "neighbours": 4, "spins": "parallel", "J_meV": 0.05}]}, "structure": {"cell": {"a": 12.464, "b": 5.811, "c": 7.364, "beta": 105.7}, "sites": [["Ba", "2a", 0, 0, 0], ["Ba", "4i", 0.1522, 0, 0.5374], ["Ho", "4i", 0.3107, 0, 0.1259], ["Cu", "4i", 0.4092, 0, 0.797], ["Pt", "2d", 0, 0.5, 0.5], ["O", "4i", 0.3333, 0, 0.4521], ["O", "8j", 0.0184, 0.2802, 0.7199], ["O", "8j", 0.1836, 0.2707, 0.1268]], "relaxed_in": "r²SCAN+U (U = 3 eV on Cu)", "starting_structure": "a calculated one from the Materials Project"}, "ground_state": {"method": "r²SCAN+U", "program": "our DFT code", "energy_above_hull_meV_per_atom": 0, "magnetic_order_without_4f_moments": "antiferromagnetic"}, "notes_on_the_results": {"notes": ["They are fitted to E = −Σ J e·e over pairs of unit vectors, so a positive J favours parallel spins. There are 7 couplings, out to 6.9 Å, which take in those of longer bonds. Of the couplings, 1 is too small to tell from none, and taken as none. The fit misses the energies by 0.00 meV per spin, where those energies span 3.0 meV per spin. The 4f spins of Ho are left out, since those electrons are held in the core. So these results are for the other spins alone. In the real crystal the 4f spins couple to those, which can change the order, its temperature and its magnons, most where the other spins' own couplings are weak.", "All of one atom's couplings add up to: Cu +3.11 meV. In such a sum each counts as positive where it favours this order. In the model, parallel spins lie 3.0 meV per spin above this order, with the structure held.", "In the model this order is stable against every small turn, so no spiral, canting or other order lies lower."]}, "run_times": {"this_property": ["Our DFT code, r²SCAN+U single point, 2 runs (18 atoms, 36 k-points, spin-polarised): 25 to 36 s each on 4 vCPUs (AMD EPYC).", "Our DFT code, r²SCAN+U single point, 14 runs (36 atoms, spin-polarised): from 15 s (18 k-points) to 33 s (24 k-points) on 16 vCPUs, summing to 5.2 min.", "UppASD, classical Heisenberg Monte Carlo temperature scan with the model's ground state and spin waves (2 spins and 12 couplings per cell, supercells of some thousands of spins): 13 s on 16 vCPUs (Intel Xeon).", "Together these used 91 vCPU-minutes."]}}